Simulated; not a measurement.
{"formula": "Ca3Pt4Sn4", "space_group": "I-43m", "property": "electric field gradients and quadrupole couplings", "method": {"name": "r²SCAN", "program": "dft", "known_error": "These runs use's own PAW data, which differ from the ground state's."}, "notes": ["The gradients are for atoms at rest. Vzz is the tensor's principal value of largest size. A coupling is the size of eQVzz/h, for the isotope's tabulated quadrupole moment Q (Stone, IAEA, INDC(NDS)-0833, 2021).", "Spin–orbit coupling is left out, which can move the gradients at and beside Pt and Sn. In our tests it moved some heavy elements' by next to nothing, and Bi's in Bi₂Se₃ by over half.", "We haven't compared a gradient at Pt with measurement, so the known error doesn't cover it."], "caution": "Some of these results are doubtful; see the notes after them.", "structure": {"cell": {"a": 8.145}, "sites": [["Ca", "6b", 0, 0.5, 0.5], ["Pt", "8c", 0.1418, 0.1418, 0.1418], ["Sn", "8c", 0.3191, 0.3191, 0.3191]], "relaxed_in": "r²SCAN", "starting_structure": "a guess, made by putting other elements into a known structure and scaling its cell"}, "values": {"sites": {"Ca": {"Vzz_1e21_V_per_m2": -4.59, "asymmetry": 0.0, "isotope": "43Ca", "quadrupole_coupling_size_MHz": 4.53, "highest_NQR_line_MHz": 0.971}, "Pt": {"Vzz_1e21_V_per_m2": 2.5, "asymmetry": 0.0, "Vzz_axis": "along ⟨111⟩ (towards a neighbouring Sn)"}, "Sn": {"Vzz_1e21_V_per_m2": -20.2, "asymmetry": 0.0}}}, "ground_state": {"method": "r²SCAN", "program": "dft", "energy_above_hull_meV_per_atom": 193, "magnetic_order": "none"}, "notes_on_the_results": {"notes": ["Among the atoms of Pt, Vzz lies along 4 different directions.", "By Löwdin's projections in the DFT code, Pt's d orbitals hold 9.11 electrons, and dxy + dx²−y² − (dxz + dyz)/2 − dz² is +0.03, with z along the axis of Vzz. These counts move charge from anions to cations, so they compare only between sites with like neighbours, and to about 0.03 electron. A positive imbalance makes Vzz more positive, but uneven p orbitals, which aren't counted, often outweigh it.", "The gradient at Pt is what is left of large parts that cancel.", "At Ca and Sn, a coarser mesh of k-points may change the gradient by up to a quarter, or by 0.04 × 10²¹ V/m² where it is small."]}, "run_times": {"this_property": ["r²SCAN single point with electric field gradients (11 atoms, 9×9×9 k-mesh): 80 s on 4 vCPUs (Intel Xeon).", "r²SCAN single point with electric field gradients on a coarser k-mesh as a check (11 atoms, 7×7×7 k-mesh): 38 s on 4 vCPUs (Intel Xeon).", "r²SCAN single point (11 atoms, 7×7×7 k-mesh): 37 s on 4 vCPUs (Intel Xeon).", "Together these used 10 vCPU-minutes."]}}